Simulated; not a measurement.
{"formula": "Ga2TeS2", "space_group": "I4_1md", "property": "Bader charges", "method": {"name": "r²SCAN+rVV10, with Bader's analysis of the density", "program": "our DFT code", "known_error": "In our tests on over 100 crystals, our DFT code's and VASP's mean charges of an element differed by 0.01 e in the median, and by about 0.3 e at most, in perchlorates, where our DFT code's match a calculation with all the electrons."}, "notes": ["A Bader charge is not an oxidation state: in a salt it's usually smaller, and in an alloy it also counts how the atoms share the space.", "Our own script averages the atoms' charges, and gives any maximum of the density on a bond between two like atoms of a non-metal or metalloid to those atoms.", "The values leave out spin–orbit coupling.", "The remaining notes are on the crystal's structure and ground state.", "The gap in r²SCAN+rVV10 is typically 20 to 30% too narrow, by our tests.", "With spin–orbit coupling a gap in r²SCAN+rVV10 is usually too narrow, so it needn't be nearer the real one than the gap without."], "structure": {"cell": {"a": 7.079, "c": 10.12}, "sites": [["Ga", "8b", 0, 0.2222, 0], ["Te", "4a", 0, 0, 0.5883], ["S", "8b", 0, 0.2578, 0.2247]], "relaxed_in": "r²SCAN+rVV10", "starting_structure": "a calculated one from the Materials Project"}, "values": {"mean_charges_e": {"Ga": 1.09, "Te": -0.44, "S": -0.88}, "mean_basin_volumes_Å3": {"Ga": 13.8, "Te": 43.9, "S": 27.6}}, "ground_state": {"method": "r²SCAN+rVV10", "program": "our DFT code", "energy_above_hull_meV_per_atom": 0, "magnetic_order": "none"}, "run_times": {"this_property": ["Our DFT code, r²SCAN+rVV10 single point with Bader charges (10 atoms, 144 k-points): 12 s on 4 vCPUs (AMD EPYC)."]}}